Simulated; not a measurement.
{"formula": "Ba4Mn3O7(BO3)", "space_group": "Amm2", "property": "electric field gradients and quadrupole couplings", "method": {"name": "r²SCAN+U (U = 1.7 eV on Mn)", "program": "dft", "known_error": "In our tests on 74 crystals, none a known magnet or with a U, 83 quadrupole couplings lay typically 10% from the measured ones, but small ones can be far off, and in four salts with nearly degenerate d orbitals Fe's Mössbauer splittings were mostly 1.6 to 3 times too large."}, "notes": ["The gradients are for atoms at rest. Vzz is the tensor's principal value of largest size. A coupling is the size of eQVzz/h, for the isotope's tabulated quadrupole moment Q (Stone, IAEA, INDC(NDS)-0833, 2021). A site's number counts its element's sites in the structure's order.", "The gradients are those of the magnetic state, whose order, uneven filling of the orbitals or slight distortion can give a site a gradient or an asymmetry that the structure's symmetry forbids. Where it makes a site's atoms differ, the largest is given. An NQR line leaves out the hyperfine field of that order, which would split it.", "The remaining notes are on the crystal's structure and ground state.", "In our tests on oxides, the gap in r²SCAN with a U missed measured ones by 0.5 eV on average, and was about as often too wide as too narrow.", "r²SCAN+U can choose the wrong magnetic order, or give one to a crystal that really has none."], "caution": "The crystal's structure or ground state is in some doubt; see the notes after the results.", "values": {"sites": {"Ba1": {"Vzz_1e21_V_per_m2": 6.07, "asymmetry": 0.78, "isotope": "137Ba", "quadrupole_coupling_size_MHz": 34.6, "highest_NQR_line_MHz": 19.0}, "Ba2": {"Vzz_1e21_V_per_m2": 6.12, "asymmetry": 0.52, "isotope": "137Ba", "quadrupole_coupling_size_MHz": 34.9, "highest_NQR_line_MHz": 18.2}, "Mn1": {"Vzz_1e21_V_per_m2": 2.31, "asymmetry": 0.11, "isotope": "55Mn", "quadrupole_coupling_size_MHz": 18.4, "highest_NQR_line_MHz": 5.51}, "Mn2": {"Vzz_1e21_V_per_m2": -1.79, "asymmetry": 0.68, "isotope": "55Mn", "quadrupole_coupling_size_MHz": 14.3, "highest_NQR_line_MHz": 3.99}, "B": {"Vzz_1e21_V_per_m2": 2.54, "asymmetry": 0.25, "Vzz_axis": "along a", "isotope": "11B", "quadrupole_coupling_size_MHz": 2.5, "highest_NQR_line_MHz": 1.26}, "O1": {"Vzz_1e21_V_per_m2": 8.59, "asymmetry": 0.71, "isotope": "17O", "quadrupole_coupling_size_MHz": 5.32, "highest_NQR_line_MHz": 1.47}, "O2": {"Vzz_1e21_V_per_m2": -7.08, "asymmetry": 0.78, "isotope": "17O", "quadrupole_coupling_size_MHz": 4.38, "highest_NQR_line_MHz": 1.2}, "O3": {"Vzz_1e21_V_per_m2": 9.51, "asymmetry": 0.56, "isotope": "17O", "quadrupole_coupling_size_MHz": 5.89, "highest_NQR_line_MHz": 1.68}, "O4": {"Vzz_1e21_V_per_m2": -5.78, "asymmetry": 0.59, "isotope": "17O", "quadrupole_coupling_size_MHz": 3.58, "highest_NQR_line_MHz": 1.01}, "O5": {"Vzz_1e21_V_per_m2": 8.12, "asymmetry": 0.29, "isotope": "17O", "quadrupole_coupling_size_MHz": 5.02, "highest_NQR_line_MHz": 1.48}, "O6": {"Vzz_1e21_V_per_m2": 10.0, "asymmetry": 0.52, "isotope": "17O", "quadrupole_coupling_size_MHz": 6.22, "highest_NQR_line_MHz": 1.78}}}, "structure": {"cell": {"a": 3.853, "b": 16.743, "c": 7.832}, "sites": [["Ba", "4d", 0, 0.1256, -0.001], ["Ba", "4d", 0, 0.1287, 0.5], ["Mn", "2b", 0.5, 0, 0.7552], ["Mn", "4e", 0.5, 0.2412, 0.7494], ["B", "2b", 0.5, 0, 0.2031], ["O", "2a", 0, 0, 0.7255], ["O", "2b", 0.5, 0, 0.025], ["O", "4d", 0, 0.2474, 0.249], ["O", "4e", 0.5, 0.0729, 0.2837], ["O", "4e", 0.5, 0.1158, 0.7454], ["O", "4e", 0.5, 0.2476, 0.9998]], "relaxed_in": "r²SCAN+U (U = 1.7 eV on Mn)", "starting_structure": "a guess, made by putting other elements into another crystal's structure, and relaxing or resizing it with learned potentials"}, "ground_state": {"method": "r²SCAN+U", "program": "dft", "energy_above_hull_meV_per_atom": 9, "magnetic_order": "antiferromagnetic"}, "notes_on_the_results": {"notes": ["By Löwdin's projections, B's p orbital along the axis of Vzz holds 0.58 electrons, and the two across it 0.65 each on average. These counts move charge from anions to cations, so they compare only between sites with like neighbours, and to about 0.03 electron. In our tests an imbalance of under 0.2 electron followed the gradient poorly.", "The remaining notes are on the crystal's structure and ground state.", "The electrons with a U may settle in several states, and this is the lowest that a search found in this cell."]}, "run_times": {"this_property": ["r²SCAN+U single point with electric field gradients (36 atoms, 200 k-points, spin-polarised): 2.8 min on 16 vCPUs (AMD EPYC).", "r²SCAN+U single point (36 atoms, 200 k-points, spin-polarised): 1.8 min on 16 vCPUs (AMD EPYC).", "Together these used 73 vCPU-minutes."]}}